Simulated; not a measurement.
{"formula": "MgGeF6", "space_group": "R-3", "property": "effective masses", "method": {"name": "r²SCAN without spin–orbit coupling or phonons, as the bare bands' conductivity masses, averaged over each edge's carriers at 300 K", "program": "The DFT code and BoltzTraP2 26.3.1", "known_error": "We have no test on bands as narrow as its holes', whose masses depend strongly on the functional, and whose real carriers often hop as small polarons, while in our tests the electrons' masses of 12 semiconductors were 8% off HSE06's."}, "notes": ["A carrier's mass is the harmonic mean over directions.", "The distance to the next band is the least at one k-point, among the states within 0.1 eV of the edge.", "The remaining notes are on the crystal's structure and ground state.", "The gap of a halide in r²SCAN is typically 25 to 35% too narrow, by our tests."], "structure": {"cell": {"a": 5.01, "c": 13.119}, "sites": [["Mg", "3a", 0, 0, 0], ["Ge", "3b", 0, 0, 0.5], ["F", "18f", 0.0183, 0.4027, 0.2458]], "relaxed_in": "r²SCAN", "starting_structure": "a calculated one, made by putting other elements into a structure from the Materials Project or the Crystallography Open Database and relaxing it with the learned potential PET-OMat"}, "values": {"electron_mass_mₑ": 0.66, "electron_masses_by_direction_mₑ": {"in the ab plane": 0.68, "along c": 0.63}, "electron_density_of_states_mass_mₑ": 0.65, "effective_density_of_conduction_states_at_300_K_per_cm3": 1.3e+19, "conduction_bottom_at": "Γ", "distance_to_the_next_conduction_band_eV": 4.98, "hole_mass_mₑ": 13, "hole_masses_by_direction_mₑ": {"in the ab plane": 15, "along c": 9.7}, "hole_density_of_states_mass_mₑ": 24, "effective_density_of_valence_states_at_300_K_per_cm3": 2.9e+21, "valence_top_at": "Γ", "distance_to_the_next_valence_band_eV": 0.0}, "ground_state": {"method": "r²SCAN", "program": "dft", "energy_above_hull_meV_per_atom": 0, "magnetic_order": "none"}, "notes_on_the_results": {"notes": ["Two bands meet at the valence top."]}, "run_times": {"this_property": ["r²SCAN single point with band energies, 4 runs (8 atoms, 98 k-points): from 5 s (bands at 1 k-point) to 13 s (bands at 286 k-points) on 4 vCPUs (AMD EPYC), summing to 32 s.", "r²SCAN single point with band energies, 2 runs (8 atoms, 98 k-points, bands at 320 k-points): 5 to 7 s each on 16 vCPUs.", "BoltzTraP2, band interpolation and Boltzmann transport (8 atoms, 6 bands, 446 irreducible k-points): 11 s on 4 vCPUs (AMD EPYC).", "Together these used 6.1 vCPU-minutes."]}}